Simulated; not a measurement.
{"formula": "Tl2CuBr3Cl", "space_group": "Immm", "property": "band gap", "method": {"name": "HSE06, without phonons or spin–orbit coupling", "program": "dft", "known_error": "In our tests on 44 magnetic insulators of 3d metals, HSE06 missed the measured gap, mostly an edge of absorption, by 0.7 eV on average, and was usually too wide."}, "notes": ["Whether the gap is direct is judged in the zone of the magnetic cell, which is 4 times as large as the crystal's primitive cell and folds its bands.", "Spin–orbit coupling, which is left out, may narrow or close this gap.", "In our tests on 202 insulators with thallium, it took 0.15 eV off the gap in the median, and up to 1.0.", "HSE06 with spin–orbit coupling isn't set up here for magnets.", "The remaining notes are on the crystal's structure and ground state.", "r²SCAN binds monovalent Cu in halides too weakly against divalent Cu and the metal, by 0.3 to 0.5 eV for each Cu atom in our tests against measurement. So it makes the real CuCl, CuBr and CuI unstable, and halides with less Cu too stable.", "Without a U, r²SCAN+rVV10 can turn an insulating oxide or halide with moments into a metal.", "r²SCAN+rVV10 can give a metal moments that are too large, or that the real one lacks, and can choose the wrong order."], "caution": "The crystal's structure or ground state is in some doubt; see the notes after the results.", "structure": {"cell": {"a": 4.847, "b": 5.078, "c": 16.024}, "sites": [["Tl", "4i", 0, 0, 0.3604], ["Cu", "2a", 0, 0, 0], ["Br", "2d", 0.5, 0, 0.5], ["Br", "4i", 0, 0, 0.1583], ["Cl", "2b", 0, 0.5, 0.5]], "relaxed_in": "r²SCAN+rVV10", "starting_structure": "a calculated one from the Alexandria database"}, "values": {"band_gap_eV": 0.47, "gap_type": "indirect", "least_direct_gap_eV": 0.78, "band_gap_with_spin_orbit_eV": null, "sizes_of_the_largest_moments_within_atomic_spheres_μB": {"Cu": 0.59}}, "ground_state": {"method": "r²SCAN+rVV10", "program": "dft", "energy_above_hull_meV_per_atom": 21, "band_gap_eV": 0.0, "band_gap_with_spin_orbit_eV": 0.0, "magnetic_order": "antiferromagnetic", "kind_of_order_is_decided_in_this_method": false}, "notes_on_the_results": {"notes": ["The remaining notes are on the crystal's structure and ground state.", "The magnetic order is undecided, since the lowest states are too close to rank with confidence.", "In its magnetic order, a distortion shifts atoms by up to 0.01 Å, which is averaged out in the structure that is given."]}, "run_times": {"this_property": ["HSE06 single point with band energies, 2 runs (28 atoms, 12 k-points, spin-polarised): 1.8 min (bands at 6 k-points) and 2.0 min (bands at 5 k-points) on 32 vCPUs (Intel Xeon).", "PBEsol+U single point (28 atoms, 5 k-points, spin-polarised): 21 s on 4 vCPUs (Intel Xeon).", "HSE06 single point (28 atoms, 12 k-points, spin-polarised): 1.7 min on 32 vCPUs (Intel Xeon).", "Together these used 3.0 vCPU-hours."]}}